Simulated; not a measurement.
{"formula": "EuCuOTe", "space_group": "P4/nmm", "property": "relaxed structure and formation energy", "method": {"name": "r²SCAN", "program": "our DFT code", "known_error": "On compounds other than oxides and halides in our tests, it missed measured formation enthalpies by 0.06 eV per atom and volumes by 1.6% on average. Its competing phases and elements may have used any of our builds. Put on one zero, their energies agreed within 0.13 meV per atom in nine of ten, but about one magnetic run in fifty ended in another state."}, "notes": ["A learned potential took the relaxation's first steps, and DFT finished it. No distortion of lower symmetry was looked for, except any that an order of spins or orbitals brings, so the crystal may be unstable against one.", "The values with spin–orbit coupling rest on a further run, with no atom moved and the spins started along c. All the others leave it out. In our tests on six compounds, our DFT code and VASP differed by 0.01 eV per atom on average in the coupling's effect on the formation energy.", "The hull is built from a list of measured and predicted phases of these elements, in the same method. Most of those were relaxed by a learned potential and then loosely by DFT, which in a few left the potential's cell as it was.", "In our tests the cohesive energies of 22 transition metals missed by 0.4 eV per atom on average, and a compound carries its elements' errors in proportion.", "The states at the Fermi level are averaged over about 0.1 eV.", "Our list of phases has no other structure of this formula, so none was compared.", "r²SCAN can make the volume of a compound of divalent Eu 5% too small. It also binds trivalent Eu too weakly, by about 0.6 eV for each Eu atom beyond its usual error, in our test against measurement.", "r²SCAN can choose the wrong magnetic order in a metal."], "caution": "Some of these results are doubtful; see the notes after them.", "values": {"formation_energy_eV_per_atom": -1.741, "energy_above_hull_meV_per_atom": 0, "cohesive_energy_eV_per_atom": 4.54, "band_gap_eV": 0.0, "states_at_fermi_level_per_eV_per_atom": 0.94, "unenhanced_sommerfeld_coefficient_mJ_per_K2_per_mol_of_atoms": 2.23, "density_g_per_cm3": 7.37, "volume_Å3_per_atom": 20.24, "magnetic_order": "antiferromagnetic", "kind_of_order_is_decided_in_this_method": false, "net_moment_μB_per_formula_unit": 0.0, "formation_energy_with_spin_orbit_eV_per_atom": -1.752, "band_gap_with_spin_orbit_eV": 0.0, "states_at_fermi_level_with_spin_orbit_per_eV_per_atom": 0.93, "dimensions_of_bonding": 3, "is_polar": false, "nearest_neighbours_Å": {"Eu–O": 2.31, "Cu–Te": 2.62}, "neighbours": {"Eu": "4 O at 2.31 Å and 4 Te at 3.59 Å [EuO₄Te₄ square antiprism]", "Cu": "4 Te at 2.62 Å and 4 Cu at 2.87 Å [CuTe₄ tetrahedron, angles 102 to 114°]", "O": "4 Eu at 2.31 Å", "Te": "4 Cu at 2.62 Å and 4 Eu at 3.59 Å"}, "shortest_distances_of_other_pairs_Å": {"Eu–Eu": 3.61}, "lowest_mixture_of_other_formulas": [{"formula": "Eu3O3Te", "space_group": "C2/m", "share_of_atoms": 0.583, "formation_energy_eV_per_atom": -2.884, "structure_is_by_analogy": true}, {"formula": "Cu7Te4", "space_group": "P-3m1", "share_of_atoms": 0.306, "formation_energy_eV_per_atom": -0.081, "structure_is_from": "OQMD"}, {"formula": "CuTe", "space_group": "C2/m", "share_of_atoms": 0.111, "formation_energy_eV_per_atom": -0.091, "structure_is_from": "our own calculations"}], "energy_above_that_mixture_meV_per_atom": -24}, "structure": {"origin_choice": 2, "cell": {"a": 4.065, "c": 9.797}, "sites": [["Eu", "2c", 0.25, 0.25, 0.3885], ["Cu", "2a", 0.75, 0.25, 0], ["O", "2b", 0.75, 0.25, 0.5], ["Te", "2c", 0.25, 0.25, 0.8307]], "relaxed_in": "r²SCAN", "before_relaxation": {"source": "a calculated one, made by putting other elements into a structure from the Materials Project or the Crystallography Open Database and relaxing it with the learned potential PET-OMat", "space_group": "P4/nmm", "origin_choice": 2, "cell": {"a": 4.099, "c": 9.842}, "sites": [["Eu", "2c", 0.25, 0.25, 0.3901], ["Cu", "2a", 0.75, 0.25, 0], ["O", "2b", 0.75, 0.25, 0.5], ["Te", "2c", 0.25, 0.25, 0.8301]]}}, "notes_on_the_results": {"notes": ["Through its 4 O and 4 Te, Eu shares faces with 4 Eu, edges with 4 Eu and 4 Cu, and corners with 4 Eu and 8 Cu. Through its 4 Te, Cu shares edges with 4 Eu and 4 Cu, and corners with 8 Eu and 4 Cu (Cu–Te–Cu 102°).", "The formation energy is relative to distorted bcc Eu (antiferromagnetic in r²SCAN), fcc Cu, O₂ molecules and trigonal Te.", "The CuTe in the mixture lies 12 meV per atom below a measured form, which is in space group Pmmn (COD 1526237).", "The relaxed crystal is itself among the listed phases, one from Alexandria.", "Its Eu has a moment of about 6 μB, which marks it as trivalent, or nearly so. The real trivalent ion has no moment in its ground state, since its orbital moment, which is left out here, cancels its spin. r²SCAN also puts its one empty majority-spin 4f level at or just above the Fermi level, which closes any real gap or makes it far too narrow.", "The magnetic order is undecided, since the lowest states are too close to rank with confidence.", "It has no gap, as the valence and conduction bands overlap, by at least 0.43 eV. r²SCAN puts europium's filled 4f states too high, which often closes a gap. In that functional the crystal's electrons nearly fill whole bands, so the real one may well be a semiconductor."]}, "run_times": {"relaxation_and_ground_state": ["Our DFT code, r²SCAN single point, 15 runs (spin-polarised): from 12 s (8 atoms, 64 k-points) to 52 s (8 atoms, 576 k-points) on 4 vCPUs (Intel Xeon), summing to 6.8 min.", "Our DFT code, r²SCAN single point, 7 runs (spin-polarised): from 16 s (16 atoms, 144 k-points, light settings) to 99 s (32 atoms, 72 k-points, light settings) on 16 vCPUs (Intel Xeon), summing to 5.4 min.", "Our DFT code, r²SCAN relaxation (8 atoms, 256 k-points, spin-polarised, 6 steps): 21 s on 16 vCPUs (Intel Xeon).", "Our DFT code, r²SCAN single point with band energies (16 atoms, 288 k-points, bands at 96 k-points, spin-polarised): 53 s on 16 vCPUs (Intel Xeon).", "Our DFT code, r²SCAN single point with density of states (16 atoms, 50 k-points, 400-point k-mesh for the density of states, spin-polarised): 25 s on 16 vCPUs (Intel Xeon).", "Our DFT code, r²SCAN+SOC single point with density of states (16 atoms, 50 k-points, 400-point k-mesh for the density of states): 1.9 min on 16 vCPUs (Intel Xeon).", "Together these used 2.8 vCPU-hours."]}}